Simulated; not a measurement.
{"formula": "BiO(IO3)", "space_group": "Pca2_1", "property": "point defect", "of": {"defect": "S on O's site", "site": ["O", "4a", 0.1531, 0.7017, 0.227]}, "method": {"name": "DD-RSH-CAM supercell at one k-point, with the atoms held where r²SCAN+rVV10 left them after a search in PBEsol, and corrected for its size", "program": "VASP 6.6.1, with our DFT code for the band gap and the permittivities, and pydefect 0.10.1 for the correction"}, "notes": ["Charges from +4 to −2 were calculated, in a supercell of 96 atoms whose images lie 11.4 Å apart. There, at one mean-value k-point, away from Γ, VASP relaxed 27 defect structures with PBEsol, and then, with r²SCAN+rVV10, the best at each charge that the defect held. A relaxation stops, often at its first step in the second functional, once it is predicted to gain under 4 meV more in the first or 8 meV in the second, and that gain is counted. One that runs out of steps may have up to 50 meV left. The size correction (after Kumagai and Oba) uses a static permittivity of 17 to 41 by axis. Of three sites it is on the one that is lowest at a charge of 0, by 0.19 and 0.59 eV in PBEsol. Its other charges were started only there, and on another site its levels may differ. Of the four sites that O has, only three were calculated.", "No charge more positive than +4 was calculated, though it may reach one, so a level may be missing. An electron that might trap itself beside it wasn't sought. Only the nearest neighbours are listed, so longer bonds may be left out.", "In our tests on nine oxides of Zn, Cd or main-group metals, DD-RSH-CAM's gap was always wider than the measured one, by 0.7 eV on average. So this gap may be too wide, and levels may lie nearer one edge or both than is given.", "The remaining notes are on the crystal's structure and ground state.", "Without spin–orbit coupling, a wide gap in r²SCAN+rVV10 of an oxide of Bi is typically within about 10% of the measured edge of absorption.", "With spin–orbit coupling a gap in r²SCAN+rVV10 is usually too narrow, so it needn't be nearer the real one than the gap without."], "caution": "Some of these results are doubtful; see the notes after them.", "values": {"host_band_gap_eV": 4.23, "stable_charges": null, "transition_levels": [{"charges": "+4/+2", "above_valence_band_eV": 1.86, "below_conduction_band_eV": 2.36}, {"charges": "+2/0", "above_valence_band_eV": 2.63, "below_conduction_band_eV": 1.59}, {"charges": "0/-2", "above_valence_band_eV": null, "below_conduction_band_eV": null}]}, "structure": {"cell": {"a": 5.621, "b": 11.016, "c": 5.702}, "sites": [["Bi", "4a", 0.016, 0.1102, 0], ["I", "4a", 0.0021, 0.368, 0.4776], ["O", "4a", 0.1177, 0.2189, 0.3859], ["O", "4a", 0.1531, 0.7017, 0.227], ["O", "4a", 0.2398, 0.001, 0.7359], ["O", "4a", 0.2418, 0.4315, 0.1342]], "relaxed_in": "r²SCAN+rVV10", "starting_structure": "a measured one from the Crystallography Open Database"}, "ground_state": {"method": "r²SCAN+rVV10", "program": "our DFT code", "energy_above_hull_meV_per_atom": 0, "magnetic_order": "none"}, "notes_on_the_results": {"notes": ["VASP then ran DD-RSH-CAM on eight of the defect's structures and on the perfect cell, with the atoms held. Those are the states that were stable in r²SCAN or might become so, and the hybrid hasn't tested any other charge. The valence-band top is the perfect cell's highest level, moved by r²SCAN's step from its k-point to the true top, and the gap of 4.2 eV is DD-RSH-CAM's by our DFT code. These values leave out spin–orbit coupling, which narrows the ground state's gap by 0.23 eV. DD-RSH-CAM's share of exact exchange falls from 100% at short range to 19% at long range, which is the inverse of the crystal's electronic permittivity, and is half way between at 0.4 Å.", "The study in r²SCAN has these doubts. At a charge of −2, but for the move of the conduction-band bottom to HSE06's, electrons are bound hardly more deeply than in the perfect crystal, if at all, and may lie on the host. So that charge isn't counted. Whether a charge more negative than 0 is stable isn't known, since that turns on an energy that this method can't give. The hybrid ran only on its structures, so a level beside a charge of −2 isn't settled here either.", "As the Fermi level rises through the gap, the defect's charge seems to go from +4 to +2, then 0, then −2. (+4/+2) lies 1.86 eV above the valence-band top and 2.36 eV below the conduction-band bottom. It takes more than one electron at once (negative U), and there the charge +3 lies 0.72 eV higher. (+2/0) lies 2.63 eV above the valence-band top and 1.59 eV below the conduction-band bottom. It takes more than one electron at once (negative U), and there the charge +1 lies 0.53 eV higher. (0/−2) isn't settled, and came out 3.79 eV above the valence-band top and 0.44 eV below the conduction-band bottom. It takes more than one electron at once (negative U), and there the charge −1 lies 0.22 eV higher.", "Counting from the valence-band top, the study from r²SCAN+rVV10's energies, in HSE06's gap of 3.5 eV, has (+4/+2) at 1.27 eV; (+2/0) at 1.94 eV; (0/−2) at 3.03 eV. That puts (+4/+2) 2.28 eV, (+2/0) 1.61 eV and (0/−2) 0.51 eV below HSE06's conduction-band bottom. Not all of that study's levels are settled.", "At a charge of 0, it has 2 I at 2.34 to 2.69 Å and 1 Bi at 2.86 Å, where O had 2 I at 1.84 to 2.54 Å and 1 Bi at 2.76 Å. At a charge of −2, it has 1 I at 2.38 Å, 1 Bi at 2.73 Å and 1 O at 2.85 Å, where O had 2 I at 1.84 to 2.54 Å and 1 Bi at 2.76 Å (of which 1 I is now 3.06 Å away), and lies 1.4 Å off the site, and one O atom has moved 1.0 Å away from the defect's site. At a charge of +2, it has 2 O at 1.47 Å, where O had 1 I at 1.84 Å (of which 1 I is now 2.56 Å away), and lies 1.5 Å off the site, and one I atom has moved 1.3 Å off its site. At a charge of +4, it has 2 O at 1.48 Å, where O had 1 I at 1.84 Å (of which 1 I is now 2.58 Å away), and lies 1.5 Å off the site, and one I atom has moved 1.4 Å away from the defect's site.", "At a charge of +4, DD-RSH-CAM leaves a force of 3.0 eV/Å, net of any in the perfect cell, on an atom, so that state might gain up to some tenths of an eV by relaxing."], "on_the_method": {"known_error": "This sort of defect wasn't checked systematically, but donors' levels deeper than 0.1 eV were 0.4 eV from measured ones on average, and anion vacancies' 0.2 eV."}}, "run_times": {"this_property": ["Our DFT code, r²SCAN DFPT permittivity and Born charges with their ground state (24 atoms, 24 k-points, further k-points of its own for the field's response): 59 s on 16 vCPUs (Intel Xeon).", "Our DFT code, RPA@r²SCAN dielectric matrix at one q-point with its ground state (24 atoms, 2 k-points, 1,473 empty bands, 150 eV screening cutoff): 29 s on 16 vCPUs (AMD EPYC).", "Our DFT code, DD-RSH-CAM single point (24 atoms, 24 k-points): 98 s on 16 vCPUs (AMD EPYC).", "Our DFT code, DD-RSH-CAM's screened stand-in single point with band energies (24 atoms, 24 k-points, bands at 4 k-points): 4.0 min on 16 vCPUs (Intel Xeon).", "Our DFT code, r²SCAN single point (24 atoms, 24 k-points): 15 s on 4 vCPUs (AMD EPYC).", "Our DFT code, r²SCAN single point (24 atoms, 120 k-points): 10 s on 16 vCPUs (AMD EPYC).", "Our DFT code, r²SCAN single point with band energies, 3 runs (24 atoms, 24 k-points): from 13 s (bands at 48 k-points) to 21 s (bands at 61 k-points) on 16 vCPUs, summing to 54 s.", "Our DFT code, HSE06 single point with band energies (24 atoms, 24 k-points, bands at 4 k-points): 2.8 min on 16 vCPUs (AMD EPYC).", "Our DFT code, r²SCAN single point with band energies (24 atoms, 75 k-points, bands at 4 k-points): 31 s on 4 vCPUs (AMD EPYC).", "Our DFT code, r²SCAN DFPT Γ-point phonons, permittivity and Born charges with their ground state (24 atoms, 24 k-points, further k-points of its own for the field's response): 1.8 min on 16 vCPUs (AMD EPYC).", "Our DFT code, r²SCAN DFPT Γ-point phonons with their ground state (24 atoms, 100 k-points): 3.3 min on 16 vCPUs (AMD EPYC).", "pydefect, finite-size charge corrections, 41 runs: 2 to 5 s each on 4 vCPUs, summing to 1.7 min.", "Its runs, timed or not, include those on the perfect crystal, and the semilocal search for the defect's structures."]}}